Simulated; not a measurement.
{"series": "Binding of F⁻, to give M(IV) with 1 × fluoride, at a net charge of +3", "what_changes": "the element M", "about": "These values are gathered from the members' own records, and the series may have further members that aren't given here. A pair of members is compared in the methods that have both. The methods disagree on it if two put it in opposite orders, each by more than any stated margin, and it's otherwise too close to tell if one is within that margin. Signs are counted likewise. A percentage is null where the mean size is within the margin. Agreement between methods doesn't show that they're right.", "quantities": [{"quantity": "log₁₀ K of binding, with 12 outer waters", "methods_and_checks": ["Single points in def2-TZVPD and SMD water, with any CCSD(T) in a local approximation (DLPNO) and near its basis limit, on B3LYP-D4's structures and vibrations of the lowest forms that a learned potential proposed, at 25 °C. Any CCSD(T) has ωB97M-V's outer waters. All methods share their arrangements, which scatter by about 6 kJ/mol a solute, so small differences between members may be chance. Against 553 binding constants that were measured, or follow from measured constants, ωB97M-V's values with 12 outer waters were 2.5 powers of ten off on average (50% of their mean size), with a mean error of +1.8. The other methods' average misses were: PBE0-D3(BJ) 3.3, r²SCAN-D4 2.9, CCSD(T) 2.5 (on 131). Between like-charged cases that differ only in the ion or the ligand, the 2741 changes were off by 67% of their measured mean size, and 92% of the 1754 of a power of ten or more had the right sign. Within one oxidation state, the 2708 changes were off by 67% of their measured mean size, and 92% of the 1736 of a power of ten or more had the right sign. The check of ωB97M-V, whose marks were 2 powers of ten, 50% and 85%, was missed.", {"for": ["Ti"], "about": "The local approximation can err more for a metal's oxo ions than for other species. On seven such reactions it was within 0.04 eV of canonical CCSD(T) for four, and off by 1.0, 2.2 and 2.3 powers of ten for the rest, the last being for HMnO₄'s pKa with no outer waters, which it puts at −2.0 against the canonical −4.3 (about 50% off)."}], "members": [{"member": "Ti", "note": "[Ti(H₂O)₇]⁴⁺ + F⁻ ⇌ [TiF(H₂O)₅]³⁺ + 2 H₂O.", "ωB97M-V": 16.3, "PBE0-D3(BJ)": 18.1, "r²SCAN-D4": 16.0, "CCSD(T)": 20.8}, {"member": "Zr", "note": "[Zr(H₂O)₈]⁴⁺ + F⁻ ⇌ [ZrF(H₂O)₇]³⁺ + H₂O.", "ωB97M-V": 10.4, "PBE0-D3(BJ)": 10.0, "r²SCAN-D4": 10.2, "CCSD(T)": 13.2}, {"member": "Sn", "note": "[Sn(H₂O)₆]⁴⁺ + F⁻ ⇌ [SnF(H₂O)₅]³⁺ + H₂O.", "ωB97M-V": 10.9, "PBE0-D3(BJ)": 10.4, "r²SCAN-D4": 10.1, "CCSD(T)": 13.4}, {"member": "Ce", "note": "[Ce(H₂O)₉]⁴⁺ + F⁻ ⇌ [CeF(H₂O)₇]³⁺ + 2 H₂O.", "ωB97M-V": 6.3, "PBE0-D3(BJ)": 9.2, "r²SCAN-D4": 6.9}, {"member": "Hf", "note": "[Hf(H₂O)₈]⁴⁺ + F⁻ ⇌ [HfF(H₂O)₇]³⁺ + H₂O.", "ωB97M-V": 9.1, "PBE0-D3(BJ)": 9.6, "r²SCAN-D4": 9.3, "CCSD(T)": 11.9}], "agreement": {"margin": 0.5, "all methods": {"on_each_member's_sign": {"agree": 5, "disagree": 0}, "on_each_pair's_order": {"agree": 7, "disagree": 0, "too_close_to_tell": 3}}, "PBE0-D3(BJ) against ωB97M-V": {"on_each_member's_sign": {"agree": 5, "disagree": 0}, "on_each_pair's_order": {"agree": 7, "disagree": 0, "too_close_to_tell": 3}, "mean_difference": 0.86, "mean_absolute_difference_as_percent_of_the_mean_size": 11.5, "mean_absolute_difference_in_changes_between_members_as_percent_of_their_mean_size": 41.3}, "r²SCAN-D4 against ωB97M-V": {"on_each_member's_sign": {"agree": 5, "disagree": 0}, "on_each_pair's_order": {"agree": 9, "disagree": 0, "too_close_to_tell": 1}, "mean_difference": -0.1, "mean_absolute_difference_as_percent_of_the_mean_size": 4.0, "mean_absolute_difference_in_changes_between_members_as_percent_of_their_mean_size": 15.1}, "CCSD(T) against ωB97M-V": {"on_each_member's_sign": {"agree": 4, "disagree": 0}, "on_each_pair's_order": {"agree": 5, "disagree": 0, "too_close_to_tell": 1}, "mean_difference": 3.15, "mean_absolute_difference_as_percent_of_the_mean_size": 27.0, "mean_absolute_difference_in_changes_between_members_as_percent_of_their_mean_size": 27.1}}}, {"quantity": "log₁₀ K of binding, with no outer waters", "methods_and_checks": ["Single points in def2-TZVPD and SMD water, with any CCSD(T) in a local approximation (DLPNO) and near its basis limit, on B3LYP-D4's structures and vibrations of the lowest forms that a learned potential proposed, at 25 °C. Each species' form was chosen by ωB97M-V, allowing for outer waters, and so needn't be its lowest without them, or in another method. Against 553 binding constants that were measured, or follow from measured constants, ωB97M-V's values with no outer waters were 9.3 powers of ten off on average (185% of their mean size), with a mean error of +9.3. The other methods' average misses were: PBE0-D3(BJ) 10.0, r²SCAN-D4 10.1, LC-ωPBE-D3(BJ) 10.4, CCSD(T) 9.1 (on 188). Between like-charged cases that differ only in the ion or the ligand, the 2741 changes were off by 121% of their measured mean size, and 93% of the 1754 of a power of ten or more had the right sign. Within one oxidation state, the 2708 changes were off by 120% of their measured mean size, and 93% of the 1736 of a power of ten or more had the right sign. The check of ωB97M-V, whose marks were 2 powers of ten, 50% and 85%, was missed.", {"for": ["Ti"], "about": "The local approximation can err more for a metal's oxo ions than for other species. On seven such reactions it was within 0.04 eV of canonical CCSD(T) for four, and off by 1.0, 2.2 and 2.3 powers of ten for the rest, the last being for HMnO₄'s pKa with no outer waters, which it puts at −2.0 against the canonical −4.3 (about 50% off)."}], "members": [{"member": "Ti", "note": "[Ti(H₂O)₇]⁴⁺ + F⁻ ⇌ [TiF(H₂O)₅]³⁺ + 2 H₂O.", "ωB97M-V": 36.9, "PBE0-D3(BJ)": 37.5, "r²SCAN-D4": 37.4, "LC-ωPBE-D3(BJ)": 37.5, "CCSD(T)": 41.4}, {"member": "Zr", "note": "[Zr(H₂O)₈]⁴⁺ + F⁻ ⇌ [ZrF(H₂O)₇]³⁺ + H₂O.", "ωB97M-V": 27.4, "PBE0-D3(BJ)": 27.6, "r²SCAN-D4": 29.3, "LC-ωPBE-D3(BJ)": 26.3, "CCSD(T)": 30.2}, {"member": "Sn", "note": "[Sn(H₂O)₆]⁴⁺ + F⁻ ⇌ [SnF(H₂O)₅]³⁺ + H₂O.", "ωB97M-V": 32.4, "PBE0-D3(BJ)": 32.6, "r²SCAN-D4": 33.9, "LC-ωPBE-D3(BJ)": 31.4, "CCSD(T)": 34.9}, {"member": "Ce", "note": "[Ce(H₂O)₉]⁴⁺ + F⁻ ⇌ [CeF(H₂O)₇]³⁺ + 2 H₂O.", "ωB97M-V": 28.3, "PBE0-D3(BJ)": 29.5, "r²SCAN-D4": 29.0, "LC-ωPBE-D3(BJ)": 29.9}, {"member": "Hf", "note": "[Hf(H₂O)₈]⁴⁺ + F⁻ ⇌ [HfF(H₂O)₇]³⁺ + H₂O.", "ωB97M-V": 27.6, "PBE0-D3(BJ)": 27.8, "r²SCAN-D4": 29.3, "LC-ωPBE-D3(BJ)": 26.6, "CCSD(T)": 30.4}], "agreement": {"margin": 0.5, "all methods": {"on_each_member's_sign": {"agree": 5, "disagree": 0}, "on_each_pair's_order": {"agree": 7, "disagree": 0, "too_close_to_tell": 3}}, "PBE0-D3(BJ) against ωB97M-V": {"on_each_member's_sign": {"agree": 5, "disagree": 0}, "on_each_pair's_order": {"agree": 9, "disagree": 0, "too_close_to_tell": 1}, "mean_difference": 0.48, "mean_absolute_difference_as_percent_of_the_mean_size": 1.6, "mean_absolute_difference_in_changes_between_members_as_percent_of_their_mean_size": 10.1}, "r²SCAN-D4 against ωB97M-V": {"on_each_member's_sign": {"agree": 5, "disagree": 0}, "on_each_pair's_order": {"agree": 7, "disagree": 0, "too_close_to_tell": 3}, "mean_difference": 1.26, "mean_absolute_difference_as_percent_of_the_mean_size": 4.1, "mean_absolute_difference_in_changes_between_members_as_percent_of_their_mean_size": 16.0}, "LC-ωPBE-D3(BJ) against ωB97M-V": {"on_each_member's_sign": {"agree": 5, "disagree": 0}, "on_each_pair's_order": {"agree": 9, "disagree": 0, "too_close_to_tell": 1}, "mean_difference": -0.18, "mean_absolute_difference_as_percent_of_the_mean_size": 3.5, "mean_absolute_difference_in_changes_between_members_as_percent_of_their_mean_size": 29.4}, "CCSD(T) against ωB97M-V": {"on_each_member's_sign": {"agree": 4, "disagree": 0}, "on_each_pair's_order": {"agree": 5, "disagree": 0, "too_close_to_tell": 1}, "mean_difference": 3.15, "mean_absolute_difference_as_percent_of_the_mean_size": 10.1, "mean_absolute_difference_in_changes_between_members_as_percent_of_their_mean_size": 18.0}}}, {"quantity": "the product's shortest bond from the centre to that ligand, in Å", "methods_and_checks": ["B3LYP-D4 in C-PCM water, with no outer waters. Each species' form was chosen by ωB97M-V, allowing for outer waters, and so needn't be its lowest without them, or in another method."], "members": [{"member": "Ti", "note": "In [TiF(H₂O)₅]³⁺.", "B3LYP-D4": 1.748}, {"member": "Zr", "note": "In [ZrF(H₂O)₇]³⁺.", "B3LYP-D4": 1.95}, {"member": "Sn", "note": "In [SnF(H₂O)₅]³⁺.", "B3LYP-D4": 1.933}, {"member": "Ce", "note": "In [CeF(H₂O)₇]³⁺.", "B3LYP-D4": 2.047}, {"member": "Hf", "note": "In [HfF(H₂O)₇]³⁺.", "B3LYP-D4": 1.963}]}]}